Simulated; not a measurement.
{"formula": "ScZrIn", "space_group": "P6_3/mmc", "property": "surface energy and work function", "of": {"face": "(0 0 0 1)", "terminations": ["ScIn, with Zr at 1.56 Å beneath it as cut", "Zr, with ScIn at 1.56 Å beneath it as cut"]}, "method": {"name": "r²SCAN on a slab", "program": "dft", "known_error": "In our r²SCAN tests on four faces of Fe and Ni, work functions were 0.25 to 1.0 eV too low, and Fe's mean surface energy matched measurement; other magnets' are untested."}, "notes": ["The slab was started in the crystal's magnetic order, and no other was tried at the face.", "The surface stress is rough: in our test on one face of a metal, it went from 0.8 to 1.9 N/m with the mesh and the thickness.", "The moments are sizes, for each element's outermost atoms, however deep those lie. Each is within a sphere whose radius is about 0.4 of its atom's shortest bond, so a change in that bond at the face changes the value by that alone.", "The cut breaks 13.7 Sc–Zr (3.27 to 3.30 Å), 13.7 Zr–In (3.27 to 3.30 Å), 9.1 Sc–In (3.11 Å) and 4.6 Zr–Zr (3.11 Å) bonds per nm², for the two new faces together.", "The slab's two sides differ, so its energy and stress are their means, and any pair of numbers is in the order of the terminations.", "The slab is bare and stoichiometric. A learned potential (PET-OMat) chose its cut and starting positions, from which r²SCAN relaxed it, with its middle held. A reconstruction may have been missed, and no other thickness was tried.", "The remaining notes are on the crystal's structure and ground state.", "r²SCAN can give a metal moments that are too large, or that the real one lacks, and can choose the wrong order."], "caution": "Some of these results are doubtful; see the notes after them.", "structure": {"cell": {"a": 5.029, "c": 6.224}, "sites": [["Sc", "2c", "1/3", "2/3", 0.25], ["Zr", "2a", 0, 0, 0], ["In", "2d", "1/3", "2/3", 0.75]], "relaxed_in": "r²SCAN", "starting_structure": "a calculated one from the Alexandria database", "slab": {"atoms": 24, "thickness_A": 12.4, "surface_cell": {"a": 5.07, "b": 8.64, "gamma": 90.0}}}, "values": {"mean_surface_energy_J_per_m2": 1.57, "work_function_eV": [3.76, 2.88], "mean_tensile_surface_stress_averaged_over_directions_N_per_m": 0.5, "outer_atoms_move_out_from_slab_middle_A": [{"Sc": -0.02, "In": -0.13}, {"Zr": -0.24}], "moment_within_spheres_of_topmost_atoms_μB": [{"Zr": 0.82}, {"Zr": 0.92}], "their_moment_within_spheres_in_the_crystal_μB": [{"Zr": 0.73}, {"Zr": 0.73}]}, "ground_state": {"method": "r²SCAN", "program": "dft", "energy_above_hull_meV_per_atom": 1, "magnetic_order": "antiferromagnetic"}, "notes_on_the_results": {"notes": ["Those differ slightly, which adds to the error of any difference between the runs, and can by itself fail a check.", "Another cut of this face gives 1.58 J/m².", "The remaining notes are on the crystal's structure and ground state.", "A non-collinear magnetic order, of which none was calculated, is likely to be lower.", "In its magnetic order, a distortion strains the crystal by up to 0.8%, which is averaged out in the structure that is given."]}, "run_times": {"this_property": ["The learned potential PET-OMat, first guess at the structure, which DFT may not use (12 atoms): 9 s on 4 vCPUs (AMD EPYC).", "The learned potential PET-OMat, screening and relaxations of candidate slabs, 3 runs (at most 96 atoms): from 38 s (1 face) to 3.8 min (13 faces) on 16 vCPUs, summing to 5.1 min.", "r²SCAN relaxation in a fixed cell, with its SCF unconverged (36 atoms, 30 k-points, spin-polarised, cell with vacuum): 40 min on 16 vCPUs (Intel Xeon).", "r²SCAN relaxation in a fixed cell (36 atoms, 30 k-points, spin-polarised, cell with vacuum, 4 steps): 60 min on 32 vCPUs (Intel Xeon).", "r²SCAN single point, 8 runs (spin-polarised): from 59 s (12 atoms, 792 k-points) to 7.1 min (36 atoms, 63 k-points, cell with vacuum) on 16 vCPUs (Intel Xeon), summing to 21 min.", "r²SCAN relaxation in a fixed cell, 4 runs (spin-polarised, cell with vacuum, 5 steps): from 2.7 min (24 atoms, 40 k-points) to 8.3 min (48 atoms, 24 k-points) on 16 vCPUs (Intel Xeon), summing to 20 min.", "r²SCAN single point, with its SCF unconverged (48 atoms, 54 k-points, spin-polarised, cell with vacuum): 74 min on 16 vCPUs (Intel Xeon).", "r²SCAN single point (48 atoms, 54 k-points, spin-polarised, cell with vacuum): 94 min on 32 vCPUs (Intel Xeon).", "Together these used 125 vCPU-hours.", "These runs were for 5 cuts of its faces together."]}}